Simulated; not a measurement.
{"formula": "Rb2CuVS4", "space_group": "Fddd", "property": "the band gap as a Kohn–Sham gap plus an explicit derivative discontinuity", "method": {"name": "the GLLB-SC potential, starting from the crystal as relaxed in r²SCAN+rVV10", "program": "GPAW 26.7.0", "run_in": "GLLB-SC", "in_general": "Kuisma and colleagues' potential (2010) models exact exchange, and jumps when an electron is added. It runs self-consistently on the ground state's structure, in any antiferromagnetic order, without spin–orbit coupling. Against measured gaps (Tran and Blaha's list, 2017), at measured cells, ours err by 0.35 eV without bias for 29 common s–p semiconductors. They average 0.8 eV too high for 19 wide-gap insulators, and 0.9 too low for four copper(I) compounds. GPAW gives the levels and the discontinuity, and our own scripts find the band edges. Any check in JDFTx uses pseudopotentials from an atomic solver of our own, since it can't read GPAW's files."}, "values": {"band_gap_in_GLLB-SC_in_eV": 2.21, "excess_of_the_least_direct_gap_over_the_band_gap_in_GLLB-SC_in_eV": 0.26}, "structure": {"origin_choice": 2, "cell": {"a": 5.405, "b": 13.221, "c": 23.186}, "sites": [["Rb", "16g", 0.125, 0.125, 0.4462], ["Cu", "8a", 0.125, 0.125, 0.125], ["V", "8b", 0.125, 0.125, 0.625], ["S", "32h", 0.1073, 0.2801, 0.9286]], "relaxed_in": "r²SCAN+rVV10", "starting_structure": "a measured one from the Crystallography Open Database"}, "notes_on_the_results": {"notes": ["Band gap in GLLB-SC, by GPAW, on the structure that r²SCAN+rVV10 gave: 2.21 eV, indirect, from a point near k = (0.51, 0, 0.24) to a point near k = (0, 0, 0.71). The least direct gap is 2.47 eV, at a point near k = (0.47, 0, 0). Here k is in the reciprocal axes of the conventional cell.", "The Kohn–Sham levels lie 1.64 eV apart, and the derivative discontinuity raises the empty ones by 0.58 eV.", "Band gap in r²SCAN+rVV10 itself, by our DFT code in the ground state: 1.45 eV, indirect, from a point near k = (0.51, 0, 0.26) to a point near k = (0, 0, 0.5)."]}, "run_times": {"this_calculation": ["GPAW, GLLB-SC ground state and band-edge search (16 atoms, 20 k-points): 8.1 min on 16 vCPUs (Intel Xeon)."]}}